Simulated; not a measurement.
{"property": "core-level binding energies and their shifts (XPS)", "surface": "bare Cu(100)", "species": "iPrOH (isopropanol), adsorbed whole. Its O is bonded to 2 Cu of the surface.", "structure_from": "r²SCAN+rVV10 in our DFT code relaxed it, after a search with a learned potential. It's the lowest structure found in which the adsorbate stays whole, and its reactions, which may lead lower, weren't searched for. In that functional it lies at -0.80 eV from the clean slab and the free adsorbate.", "series": ["Core levels after adsorption of water and the alcohols, ROH, on bare Cu(100), changing the group R"], "slab": "The slab was cut from the bulk crystal, with 4 atomic layers. The lowest 2 are held at the bulk's places. Here its cell has 64 Cu, 3 C, O and 8 H in all, on 1.01 nm², which makes 0.99 of the added species per nm².", "definition": "A binding energy is the energy that takes one electron out of that atom's core shell, with the other electrons relaxed and the nuclei held, as in the main line of an X-ray photoelectron spectrum (XPS). It counts from the Fermi level. For a shift from a gas, the clean face's work function is added. A shift is this line less the other, so that a positive one is a higher binding energy. Its initial-state part is the change in the depth of the shell's Kohn–Sham level without a hole, and its final-state part is the rest, which is negative where the hole is better screened. Satellites, multiplets and vibrations are left out.", "method": "Plane-wave PAW DFT in VASP 6.6.1, in r²SCAN, RPBE and PBEsol, all on that one structure, with a cutoff of 450 eV, real-space projectors, Gaussian smearing of 0.15 eV, a shifted 4×4 mesh, and the Coulomb kernel cut off across the vacuum. The PAW files are Cu, C, O and H. Each energy is the difference of two self-consistent total energies, with and without the hole (ΔSCF). The hole is spherical and has no spin, and the rest of the core is frozen. The runs have no spin. The electron goes to the Fermi level. Our own classical correction, for a charge and its mirror image with the calculated dipole, takes out the repulsion of the hole's periodic images. Charges are Bader's, from critic2, and count the hole's own. They're only a rough guide to a shift, since a hole makes its atom's basin swell, and the border between two atoms of one element moves easily. So a species' gain of Bader electrons overstates what the hole draws from the slab, most of all where its atom is bonded to the surface. A bond here is a distance within about 0.4 Å of the sum of two covalent radii.", "scale": "The calculation gives only differences, so each functional is made to match one measured line of each element, which no shift depends on: O 1s at 539.9 eV in H2O gas (as given by Ozaki et al., 2016); C 1s at 290.84 eV in CH4 gas (as given by Wang and Chong, 2025); Cu 2p3/2 at 932.7 eV from the Fermi level in copper (as given by the X-Ray Data Booklet).", "known_errors": "Our lab check was on faces of metals, clean and with atoms or small molecules. r²SCAN missed 19 measured shifts of the substrate's own top atoms by 0.07 eV on average, or 20% of their mean size (RPBE by 0.06 eV and PBEsol by 0.06 eV), and by 0.1 at most, and had the right sign in 15 of the 15 of 0.2 eV or more. It missed 34 binding energies by 0.20 eV on average, or 0.05% (RPBE by 0.26 eV and PBEsol by 0.27 eV), and by 0.7 at most. In a change of those from one species or surface to another it missed by 0.29 eV, or 23% of the changes' mean size. That met our own marks. On the molecules by which we chose the PAW files, r²SCAN's shifts differed on average from those of all-electron PySCF, whose whole core relaxes, by 0.03 eV for O (2%; 8 molecules; 0.05 eV in the final-state part alone), 0.05 eV for C (1%; 10 molecules; 0.03 eV in the final-state part alone) and 0.09 eV for Cu (16%; 3 molecules; 0.10 eV in the final-state part alone). In tests on Al, Cu or Ru, a line moved by 0.02 eV on average and 0.07 at most with the holes twice as far apart, at the same coverage (6 holes, in PBEsol); by 0.01 eV on average and 0.02 at most with a finer k-mesh (6 holes, in PBEsol); by 0.04 eV on average and 0.14 at most with a cutoff of 600 eV and exact projectors (6 holes, in r²SCAN). At the top of a tall species the holes' distance moved one by 0.11 eV. No thicker slab of a metal was tested. No shift of a surface species from a free molecule was checked against measurements, and such a one also has the error of the face's vacuum level. The lines are for this coverage, and include the field of the species in the other cells. In three PBEsol tests outside metals, a quarter of the coverage moved a line by 0.14 to 0.37 eV, or 14 to 27% of the species' change to the vacuum level. A line also depends on its structure: bonds 0.02 Å shorter moved one molecule's Hf 4f by 0.22 eV.", "substrate": {"about": "Its own lines are of a hole in a supercell of 64 atoms of the bulk crystal, at the slab's calculated lattice. The scales' crystals have lattices of their own, so even a pure metal's line can differ a little from the one that sets its scale.", "binding_energy_eV": {"Cu 2p3/2": {"r²SCAN": 932.8, "RPBE": 932.81, "PBEsol": 932.81}}, "clean_face's_work_function_eV": {"r²SCAN": 4.59, "RPBE": 4.37, "PBEsol": 4.68}, "work_function_with_the_species_in_r²SCAN_eV": 3.54}, "lines": [{"line": "O 1s", "atom": "O1", "which_is": "O in iPrOH, bonded to H and C, and to 2 Cu of the surface", "atoms_like_it_with_itself": 1, "bond_lengths_ang": {"H": [0.97], "C": [1.47], "surface Cu": [2.23, 2.24]}, "height_over_the_clean_face's_outermost_heavy_atom_ang": 1.9, "binding_energy_eV": {"r²SCAN": 533.37, "RPBE": 533.33, "PBEsol": 533.34}, "shifts": [{"from": "free iPrOH's O bonded to H and C", "eV": {"r²SCAN": -0.54, "RPBE": -0.75, "PBEsol": -0.54}, "initial-state_part_in_r²SCAN_eV": 2.65, "final-state_part_in_r²SCAN_eV": -3.19}], "in_r²SCAN": {"bader_charge_without_and_with_the_hole_e": [-1.2, -0.86], "species'_gain_of_bader_electrons_with_the_hole": 0.45, "correction_for_the_hole's_images_already_included_eV": -0.03}}, {"line": "C 1s", "atom": "C2", "which_is": "C in iPrOH, bonded to H, O and 2 C", "atoms_like_it_with_itself": 1, "bond_lengths_ang": {"H": [1.1], "O": [1.47], "C": [1.51, 1.51]}, "height_over_the_clean_face's_outermost_heavy_atom_ang": 2.9, "binding_energy_eV": {"r²SCAN": 286.88, "RPBE": 286.8, "PBEsol": 286.76}, "shifts": [{"from": "free iPrOH's C bonded to H, O and 2 C", "eV": {"r²SCAN": -0.79, "RPBE": -0.99, "PBEsol": -0.87}, "initial-state_part_in_r²SCAN_eV": 1.57, "final-state_part_in_r²SCAN_eV": -2.36}], "in_r²SCAN": {"bader_charge_without_and_with_the_hole_e": [0.45, -0.64], "species'_gain_of_bader_electrons_with_the_hole": 0.43, "correction_for_the_hole's_images_already_included_eV": -0.09}}, {"line": "C 1s", "atom": "C3", "which_is": "C in iPrOH, bonded to 3 H and C", "atoms_like_it_with_itself": 2, "bond_lengths_ang": {"H": [1.09, 1.09, 1.09], "C": [1.51]}, "height_over_the_clean_face's_outermost_heavy_atom_ang": 3.7, "doubt": "With a hole in every cell the work function is under 2 eV, so the species probably draws too many electrons. In one such test, putting the holes twice as far apart cut those by 30%, and the line by 0.11 eV.", "binding_energy_eV": {"r²SCAN": 285.66, "RPBE": 285.67, "PBEsol": 285.53}, "shifts": [{"from": "free iPrOH's C bonded to 3 H and C (the mean of 2 such atoms, at 290.64 eV in r²SCAN, which lie from 290.56 to 290.73)", "eV": {"r²SCAN": -0.4, "RPBE": -0.58, "PBEsol": -0.46}, "initial-state_part_in_r²SCAN_eV": 1.34, "final-state_part_in_r²SCAN_eV": -1.74}], "in_r²SCAN": {"bader_charge_without_and_with_the_hole_e": [0.04, -1.1], "species'_gain_of_bader_electrons_with_the_hole": 0.37, "correction_for_the_hole's_images_already_included_eV": -0.16}}, {"line": "Cu 2p3/2", "atom": "Cu4", "which_is": "surface Cu bonded to 8 Cu, and to O of the species", "atoms_like_it_with_itself": 2, "bond_lengths_ang": {"Cu": "2.48 to 2.62", "species O": [2.24]}, "height_over_the_clean_face's_outermost_heavy_atom_ang": 0.1, "binding_energy_eV": {"r²SCAN": 932.41, "RPBE": 932.4, "PBEsol": 932.4}, "shifts": [{"from": "the substrate's own line", "eV": {"r²SCAN": -0.4, "RPBE": -0.41, "PBEsol": -0.42}, "initial-state_part_in_r²SCAN_eV": -0.66, "final-state_part_in_r²SCAN_eV": 0.26}], "in_r²SCAN": {"bader_charge_without_and_with_the_hole_e": [0.12, 0.6], "correction_for_the_hole's_images_already_included_eV": 0.0}}], "agreement_of_the_functionals": {"shifts_whose_sign_they_agree_on": 4, "shifts_whose_sign_they_disagree_on": 0, "their_mean_span": "0.15 eV, or 29% of the shifts' mean size"}, "clean_face's_top_atoms'_binding_energies_in_r²SCAN_eV": ["Cu bonded to 8 Cu, 0.0 Å deep: 932.43", "Cu bonded to 12 Cu, 1.7 Å deep: 932.76"], "structure": {"about": "In Å, with z along the outward normal. The atoms with lines are numbered, and the rest of the species and the slab's nearest atoms follow.", "cell_ang": [[10.07, 0.0, 0.0], [0.0, 10.07, 0.0], [0.0, 0.0, 20.0]], "atoms": ["O1 0.00 0.00 0.00", "C2 -0.99 -0.02 1.08", "C3 -0.89 1.27 1.87", "Cu4 -0.08 1.32 -1.81", "C -0.83 -1.28 1.89", "H 0.08 1.33 2.38", "H -1.00 2.13 1.21", "H -1.67 1.31 2.63", "H -1.94 -0.04 0.52", "H -0.89 -2.16 1.24", "H 0.14 -1.29 2.40", "H -1.61 -1.34 2.65", "H 0.90 0.00 0.37", "Cu -0.08 -1.31 -1.81", "Cu -1.33 2.51 -3.59", "Cu -0.07 3.80 -1.86", "Cu 1.18 2.51 -3.59", "Cu -1.32 0.01 -3.58", "Cu 1.17 0.01 -3.58", "Cu 2.47 1.27 -1.88", "Cu -2.62 1.27 -1.88", "Cu -2.62 -1.26 -1.88", "Cu 2.48 -1.26 -1.88", "Cu 2.44 3.78 -1.86", "Cu -2.59 3.78 -1.86", "Cu -0.07 1.26 -5.39"]}, "run_times": ["the ground state of a slab in VASP, in PBEsol and then RPBE and then r²SCAN (76 atoms): 1,958 s on 16 vCPUs (AMD EPYC).", "a core hole of a slab in VASP, in PBEsol and then RPBE and then r²SCAN, 4 runs (76 atoms): 1,655 to 2,629 s each on 16 vCPUs (AMD EPYC, Intel Xeon)."]}